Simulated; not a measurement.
{"formula": "La3Sc5O12", "space_group": "Ia-3d", "property": "electric field gradients and quadrupole couplings", "method": {"name": "r²SCAN", "program": "dft", "known_error": "In our tests on 74 crystals, 83 quadrupole couplings of various elements lay typically 10% from the measured ones, and within 25% four times in five, though small ones can be far off."}, "notes": ["The gradients are for atoms at rest. Vzz is the tensor's principal value of largest size. A coupling is the size of eQVzz/h, for the isotope's tabulated quadrupole moment Q (Stone, IAEA, INDC(NDS)-0833, 2021). A site's number counts its element's sites in the structure's order.", "The remaining notes are on the crystal's structure and ground state.", "The gap in r²SCAN is typically 20 to 30% too narrow, by our tests."], "caution": "Some of these results are doubtful; see the notes after them.", "structure": {"cell": {"a": 13.16}, "sites": [["La", "24c", 0.125, 0, 0.25], ["Sc", "16a", 0, 0, 0], ["Sc", "24d", 0.375, 0, 0.25], ["O", "96h", 0.0269, 0.0541, 0.6503]], "relaxed_in": "r²SCAN", "starting_structure": "a calculated one from the Alexandria database"}, "values": {"sites": {"La": {"Vzz_1e21_V_per_m2": 8.18, "asymmetry": 0.8, "isotope": "139La", "quadrupole_coupling_size_MHz": 40.7, "highest_NQR_line_MHz": 8.13}, "Sc1": {"Vzz_1e21_V_per_m2": -2.42, "asymmetry": 0.0, "Vzz_axis": "along ⟨111⟩", "isotope": "45Sc", "quadrupole_coupling_size_MHz": 12.9, "highest_NQR_line_MHz": 2.76}, "Sc2": {"Vzz_1e21_V_per_m2": -4.57, "asymmetry": 0.0, "Vzz_axis": "along ⟨100⟩", "isotope": "45Sc", "quadrupole_coupling_size_MHz": 24.3, "highest_NQR_line_MHz": 5.21}, "O": {"Vzz_1e21_V_per_m2": -1.08, "asymmetry": 0.83, "isotope": "17O", "quadrupole_coupling_size_MHz": 0.667, "highest_NQR_line_MHz": 0.181}}}, "ground_state": {"method": "r²SCAN", "program": "dft", "energy_above_hull_meV_per_atom": 81, "magnetic_order": "none"}, "notes_on_the_results": {"notes": ["Where the asymmetry is near 1, Vzz's sign and axis say little."]}, "run_times": {"this_property": ["r²SCAN single point with electric field gradients (80 atoms, 32 k-points): 27 s on 16 vCPUs (AMD EPYC)."]}}